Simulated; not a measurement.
{"material": "amorphous Zn₀.₉Hf₀.₁O₀.₆₇N₀.₂₉ on Si", "family": "amorphous insulators on silicon, germanium and other cubic channels", "design": {"channel": "Si", "host": "Zn", "guest": "Hf", "share": 0.1, "nitrogen": 0.3}, "what": "one cell of amorphous Zn₀.₉Hf₀.₁O₀.₆₇N₀.₂₉", "formula": "Hf7Zn63N20O47", "method": "Quenched from the melt with the learned potential PET-MAD, which also gave the vibrations, and relaxed with its cell in r²SCAN (our DFT code). The gap with vibrations is from one snapshot, so its difference from the gap at rest is noisy. A gap is at Γ. It passes over one filled level for every 20 anions, and up to as many empty ones that are spread over fewer than ten atoms. The optical permittivity is from r²SCAN in VASP.", "check_against_measurements": {"summary": "This method failed its check, against internal photoemission from one group on 12 channels and photoemission from seven groups on silicon. Between channels, a change in the insulator's conduction edge over the channel's valence edge was 0.68 eV off (root mean square), where 0.5 was allowed and predicting no change gives 0.70. A change of insulator was 0.69 eV off for electrons, against 0.64, and 0.87 for holes, against 0.92. Without silica, both were about twice as far off as predicting no change. Against internal photoemission, the conduction edges of insulators other than silica lay 0.5 eV too low on silicon, on average, and 0.5 eV too high on germanium. Barriers for holes were 0.7 eV too high on average, and Al₂O₃'s and HfO₂'s on silicon 0.9 to 2.3 eV too high. Nine of the alloy channels weren't compared, SiGe among them. The channel's gap, which the barrier for electrons subtracts, is unchecked, as are the density, the permittivity and the bonds.", "properties": {}}, "caveats": ["By our own rule, a cell is partly crystallised if its cations' strongest Bragg peak is over half a perfect crystal's. Glassy ones have 0.15 to 0.4 of it, and some lie between.", "The hybrid's gaps of these glasses can miss those of real films by about 2 eV either way. Silica's is 9.9 eV against a measured 8.9 (Afanas'ev and Stesmans, 2000)."], "quench_ps": 14.7, "partly_crystallised": false, "density_g_cm3": 5.764, "optical_permittivity_zz": 4.69, "gap_ev": {"r2scan": 1.325, "hse06": 2.285, "dielectric_dependent_pbe0": 2.703, "dielectric_dependent_pbe0_with_vibrations": 2.541}, "cations": {"Hf": {"anions_around": 5.143, "median_bond_angstrom": 2.075}, "Zn": {"anions_around": 3.476, "median_bond_angstrom": 1.962}}, "largest_force_left_ev_angstrom": 0.025, "structure_from_learned_potential": {"lattice_angstrom": [[12.257, 0.0, 0.0], [0.0, 12.257, 0.0], [0.0, 0.0, 12.257]], "sites_fractional": [["Zn", 0.4656, 0.275, 0.9661], ["Zn", 0.8691, 0.9979, 0.0272], ["Hf", 0.6719, 0.1647, 0.1287], ["N", 0.9359, 0.379, 0.9277], ["Zn", 0.387, 0.9638, 0.5405], ["Hf", 0.4774, 0.7842, 0.7963], ["Zn", 0.2362, 0.1068, 0.3696], ["O", 0.765, 0.0216, 0.14], ["N", 0.377, 0.2202, 0.8453], ["O", 0.7143, 0.4028, 0.6213], ["Zn", 0.1027, 0.6436, 0.0251], ["N", 0.8858, 0.8459, 0.7303], ["O", 0.6926, 0.39, 0.3992], ["Zn", 0.6693, 0.886, 0.1414], ["Zn", 0.9669, 0.6652, 0.3871], ["Zn", 0.8862, 0.7565, 0.0575], ["O", 0.3061, 0.629, 0.361], ["Zn", 0.8198, 0.3399, 0.1673], ["Zn", 0.5842, 0.9744, 0.6509], ["O", 0.3996, 0.9625, 0.7112], ["Zn", 0.2268, 0.6695, 0.8407], ["Hf", 0.9344, 0.1416, 0.4979], ["N", 0.5382, 0.5707, 0.4724], ["Zn", 0.7927, 0.0195, 0.298], ["O", 0.6477, 0.1191, 0.3028], ["Zn", 0.5947, 0.291, 0.3203], ["Zn", 0.0228, 0.3546, 0.803], ["Hf", 0.4729, 0.6039, 0.2967], ["O", 0.3219, 0.8029, 0.8585], ["Zn", 0.2584, 0.9292, 0.7925], ["O", 0.9478, 0.2967, 0.4461], ["O", 0.4862, 0.468, 0.7511], ["O", 0.6801, 0.4938, 0.9654], ["O", 0.4565, 0.7062, 0.6628], ["Zn", 0.3483, 0.3364, 0.3301], ["O", 0.5159, 0.7633, 0.3655], ["N", 0.4367, 0.4186, 0.0213], ["O", 0.2576, 0.4453, 0.8479], ["Zn", 0.5994, 0.8844, 0.4101], ["Zn", 0.5122, 0.7344, 0.04], ["O", 0.5575, 0.1518, 0.0136], ["Zn", 0.8597, 0.9851, 0.7946], ["O", 0.202, 0.2966, 0.0354], ["Zn", 0.6365, 0.9151, 0.9047], ["O", 0.0442, 0.5318, 0.3409], ["N", 0.7768, 0.1737, 0.5548], ["Zn", 0.0432, 0.3604, 0.3412], ["Zn", 0.2192, 0.7553, 0.3974], ["O", 0.711, 0.883, 0.3035], ["O", 0.3224, 0.0788, 0.0296], ["Zn", 0.9492, 0.7608, 0.8453], ["Zn", 0.6677, 0.1427, 0.8821], ["O", 0.9736, 0.2968, 0.195], ["O", 0.3017, 0.3353, 0.6095], ["O", 0.1372, 0.2446, 0.8096], ["Zn", 0.0938, 0.9523, 0.0004], ["Zn", 0.0619, 0.1135, 0.761], ["Zn", 0.197, 0.2597, 0.1923], ["O", 0.7215, 0.6302, 0.711], ["Hf", 0.2703, 0.4567, 0.002], ["Zn", 0.0058, 0.9306, 0.3797], ["Zn", 0.0318, 0.3575, 0.0573], ["O", 0.0676, 0.1653, 0.6044], ["Zn", 0.666, 0.1067, 0.469], ["O", 0.1612, 0.0303, 0.8658], ["N", 0.2388, 0.6294, 0.6866], ["O", 0.4167, 0.9908, 0.2331], ["Hf", 0.2387, 0.1748, 0.9247], ["N", 0.933, 0.0662, 0.3416], ["O", 0.0055, 0.9841, 0.5316], ["Zn", 0.4399, 0.84, 0.2396], ["Zn", 0.4489, 0.7025, 0.506], ["O", 0.9154, 0.1293, 0.8037], ["Zn", 0.0061, 0.8794, 0.6471], ["Hf", 0.6673, 0.2498, 0.6656], ["O", 0.6172, 0.5677, 0.2158], ["Zn", 0.6846, 0.6188, 0.4816], ["Zn", 0.9225, 0.194, 0.9472], ["O", 0.0013, 0.091, 0.0479], ["N", 0.2008, 0.3639, 0.3095], ["O", 0.8412, 0.4988, 0.1708], ["Zn", 0.2942, 0.7572, 0.0823], ["O", 0.7557, 0.0159, 0.9105], ["N", 0.5486, 0.0007, 0.4959], ["O", 0.8445, 0.6582, 0.9307], ["O", 0.4443, 0.4459, 0.2753], ["Zn", 0.7242, 0.5827, 0.0912], ["Zn", 0.7701, 0.37, 0.9302], ["Zn", 0.0989, 0.8043, 0.2102], ["O", 0.0585, 0.6472, 0.8711], ["N", 0.1703, 0.1133, 0.2376], ["O", 0.4538, 0.2306, 0.3704], ["Zn", 0.1399, 0.521, 0.6772], ["Zn", 0.6243, 0.5156, 0.6898], ["Zn", 0.2066, 0.5177, 0.3284], ["O", 0.006, 0.6922, 0.1379], ["N", 0.658, 0.3203, 0.1782], ["Zn", 0.4329, 0.103, 0.7672], ["Zn", 0.1635, 0.0333, 0.5679], ["Zn", 0.3592, 0.3519, 0.756], ["Zn", 0.94, 0.5358, 0.9095], ["O", 0.6911, 0.2858, 0.8236], ["O", 0.7504, 0.742, 0.1322], ["Zn", 0.3805, 0.5652, 0.6938], ["Zn", 0.2425, 0.7672, 0.6215], ["Zn", 0.9916, 0.5409, 0.1923], ["Zn", 0.1564, 0.2923, 0.6275], ["O", 0.9527, 0.8737, 0.9728], ["O", 0.5898, 0.1135, 0.7351], ["Zn", 0.5638, 0.42, 0.5048], ["O", 0.7898, 0.2274, 0.0306], ["Zn", 0.4831, 0.075, 0.3475], ["O", 0.0495, 0.4084, 0.662], ["Zn", 0.2519, 0.0048, 0.1592], ["Zn", 0.7623, 0.7345, 0.2893], ["O", 0.5333, 0.2797, 0.5755], ["Zn", 0.5441, 0.4258, 0.1408], ["Zn", 0.4577, 0.0121, 0.0561], ["Zn", 0.8067, 0.3449, 0.4984], ["N", 0.811, 0.6356, 0.396], ["N", 0.4197, 0.7064, 0.1629], ["Zn", 0.7442, 0.7833, 0.7105], ["O", 0.3273, 0.8166, 0.4989], ["N", 0.6196, 0.8682, 0.7564], ["Zn", 0.5128, 0.5139, 0.9178], ["O", 0.2599, 0.6251, 0.9931], ["Zn", 0.7471, 0.5079, 0.3063], ["N", 0.1873, 0.8699, 0.1021], ["Zn", 0.3869, 0.2239, 0.5327], ["N", 0.297, 0.09, 0.5054], ["N", 0.5418, 0.6707, 0.9007], ["N", 0.555, 0.8934, 0.0348], ["Zn", 0.0095, 0.1286, 0.2109], ["O", 0.1141, 0.4908, 0.0862], ["N", 0.0694, 0.789, 0.3642], ["O", 0.1621, 0.8971, 0.6629], ["Zn", 0.6972, 0.6331, 0.8722]]}, "structure_after_r2scan": {"lattice_angstrom": [[11.981, 0.188, -0.048], [0.188, 12.378, 0.182], [-0.048, 0.182, 12.44]], "sites_fractional": [["Zn", 0.464, 0.2774, 0.9622], ["Zn", 0.87, 0.0004, 0.0256], ["Hf", 0.6743, 0.1655, 0.129], ["N", 0.9301, 0.3823, 0.9234], ["Zn", 0.3937, 0.9625, 0.5418], ["Hf", 0.4739, 0.7891, 0.7954], ["Zn", 0.2389, 0.1102, 0.3706], ["O", 0.766, 0.0192, 0.1398], ["N", 0.3771, 0.219, 0.8449], ["O", 0.7247, 0.3961, 0.6253], ["Zn", 0.1002, 0.6455, 0.0242], ["N", 0.8855, 0.8509, 0.7272], ["O", 0.6921, 0.3887, 0.4031], ["Zn", 0.6671, 0.8887, 0.1425], ["Zn", 0.9666, 0.6625, 0.3855], ["Zn", 0.8825, 0.7585, 0.0545], ["O", 0.3042, 0.6293, 0.3605], ["Zn", 0.8193, 0.3414, 0.173], ["Zn", 0.5933, 0.9707, 0.654], ["O", 0.4019, 0.9628, 0.7167], ["Zn", 0.2266, 0.6713, 0.8399], ["Hf", 0.9377, 0.1399, 0.4906], ["N", 0.5347, 0.5696, 0.4792], ["Zn", 0.7926, 0.0142, 0.2975], ["O", 0.6489, 0.1154, 0.3039], ["Zn", 0.6048, 0.2864, 0.3249], ["Zn", 0.0166, 0.3646, 0.7986], ["Hf", 0.4708, 0.6062, 0.2973], ["O", 0.3161, 0.8042, 0.8628], ["Zn", 0.2553, 0.9335, 0.7939], ["O", 0.9517, 0.2945, 0.4403], ["O", 0.4907, 0.4683, 0.7547], ["O", 0.6793, 0.4955, 0.9703], ["O", 0.4523, 0.7169, 0.6627], ["Zn", 0.3532, 0.334, 0.328], ["O", 0.5187, 0.7607, 0.3648], ["N", 0.4341, 0.4166, 0.0226], ["O", 0.2526, 0.4442, 0.8445], ["Zn", 0.6022, 0.8784, 0.411], ["Zn", 0.5118, 0.735, 0.0393], ["O", 0.5554, 0.1514, 0.0194], ["Zn", 0.8533, 0.986, 0.7931], ["O", 0.1975, 0.2962, 0.0298], ["Zn", 0.6353, 0.9124, 0.9071], ["O", 0.045, 0.5298, 0.3392], ["N", 0.7806, 0.1704, 0.5528], ["Zn", 0.0468, 0.3604, 0.3381], ["Zn", 0.2185, 0.7566, 0.3995], ["O", 0.712, 0.8796, 0.3008], ["O", 0.3158, 0.0802, 0.0318], ["Zn", 0.9495, 0.767, 0.8458], ["Zn", 0.6695, 0.1449, 0.8872], ["O", 0.9752, 0.2963, 0.1903], ["O", 0.3002, 0.3326, 0.6109], ["O", 0.1282, 0.2456, 0.8072], ["Zn", 0.096, 0.954, 0.9996], ["Zn", 0.054, 0.117, 0.7585], ["Zn", 0.1995, 0.2607, 0.1867], ["O", 0.726, 0.6238, 0.7198], ["Hf", 0.265, 0.4555, 0.9968], ["Zn", 0.0053, 0.9302, 0.3754], ["Zn", 0.0263, 0.3577, 0.0523], ["O", 0.0674, 0.1627, 0.6045], ["Zn", 0.6693, 0.1004, 0.4719], ["O", 0.1578, 0.0341, 0.866], ["N", 0.2398, 0.632, 0.6884], ["O", 0.4188, 0.9903, 0.2357], ["Hf", 0.235, 0.1763, 0.9219], ["N", 0.9323, 0.0684, 0.337], ["O", 0.0133, 0.9838, 0.5241], ["Zn", 0.4398, 0.8399, 0.2374], ["Zn", 0.4499, 0.7044, 0.5063], ["O", 0.9044, 0.1307, 0.8034], ["Zn", 0.0059, 0.8856, 0.6437], ["Hf", 0.6721, 0.2454, 0.6674], ["O", 0.6173, 0.566, 0.2184], ["Zn", 0.6827, 0.6164, 0.4792], ["Zn", 0.9224, 0.1961, 0.9423], ["O", 0.0019, 0.0925, 0.0458], ["N", 0.2037, 0.366, 0.2985], ["O", 0.8416, 0.4978, 0.175], ["Zn", 0.2926, 0.7567, 0.0754], ["O", 0.7531, 0.0128, 0.9122], ["N", 0.5565, 0.9923, 0.4993], ["O", 0.8423, 0.6643, 0.9306], ["O", 0.4432, 0.4498, 0.2775], ["Zn", 0.7212, 0.5819, 0.0938], ["Zn", 0.7625, 0.3684, 0.9288], ["Zn", 0.0968, 0.8044, 0.2106], ["O", 0.0584, 0.6498, 0.8717], ["N", 0.1728, 0.1166, 0.239], ["O", 0.461, 0.2287, 0.3756], ["Zn", 0.1458, 0.5206, 0.6825], ["Zn", 0.6349, 0.5075, 0.6944], ["Zn", 0.2105, 0.5169, 0.3253], ["O", 0.0074, 0.6941, 0.1379], ["N", 0.6598, 0.3182, 0.1816], ["Zn", 0.4379, 0.1016, 0.7699], ["Zn", 0.1689, 0.0333, 0.5673], ["Zn", 0.3617, 0.3532, 0.7537], ["Zn", 0.937, 0.5393, 0.9086], ["O", 0.6795, 0.2873, 0.8246], ["O", 0.7463, 0.7401, 0.1303], ["Zn", 0.3878, 0.5713, 0.6955], ["Zn", 0.2476, 0.7705, 0.6232], ["Zn", 0.9939, 0.5421, 0.1912], ["Zn", 0.1522, 0.2905, 0.6309], ["O", 0.9536, 0.8742, 0.9715], ["O", 0.5969, 0.1093, 0.7344], ["Zn", 0.5623, 0.4192, 0.5079], ["O", 0.7853, 0.224, 0.0241], ["Zn", 0.4848, 0.0753, 0.3444], ["O", 0.0501, 0.4147, 0.6596], ["Zn", 0.2506, 0.0046, 0.1627], ["Zn", 0.7592, 0.729, 0.2849], ["O", 0.5356, 0.2806, 0.5793], ["Zn", 0.54, 0.4253, 0.1448], ["Zn", 0.4564, 0.0139, 0.0552], ["Zn", 0.8109, 0.3419, 0.5007], ["N", 0.8097, 0.6308, 0.3954], ["N", 0.4201, 0.7087, 0.1639], ["Zn", 0.7484, 0.7749, 0.7138], ["O", 0.3268, 0.8207, 0.4961], ["N", 0.6236, 0.8636, 0.7632], ["Zn", 0.5097, 0.515, 0.9214], ["O", 0.2604, 0.6228, 0.9927], ["Zn", 0.7489, 0.5053, 0.3099], ["N", 0.1878, 0.8726, 0.1063], ["Zn", 0.3878, 0.2241, 0.5345], ["N", 0.3025, 0.0921, 0.5054], ["N", 0.5337, 0.6705, 0.9014], ["N", 0.5516, 0.8917, 0.0347], ["Zn", 0.0091, 0.1299, 0.2074], ["O", 0.1063, 0.4903, 0.0788], ["N", 0.0646, 0.7866, 0.3627], ["O", 0.1659, 0.9007, 0.6646], ["Zn", 0.6925, 0.6346, 0.876]]}, "run_times": ["r²SCAN and HSE06 on the channel's crystal in our DFT code (8 atoms): 26 s on 16 vCPUs (Intel Xeon).", "melt, quench and vibrations of the glass with PET-MAD, 6 runs (137 atoms): 4,224 to 4,928 s each on 4 vCPUs (AMD EPYC).", "r²SCAN relaxation of the glass in our DFT code, 6 runs (137 atoms): 368 to 1,154 s each on 16 vCPUs (AMD EPYC, Intel Xeon).", "levels of the glass in our DFT code, once with HSE06 and twice with dielectric-dependent PBE0, 6 runs (137 atoms): 830 to 1,463 s each on 16 vCPUs (AMD EPYC, Intel Xeon).", "melt and quench of the insulator on the channel with PET-MAD, 10 runs (260 atoms): 600 to 1,435 s each on 16 vCPUs (AMD EPYC, Intel Xeon).", "r²SCAN relaxation of the stack in our DFT code, 10 runs (260 atoms): 284 to 438 s each on 16 vCPUs (AMD EPYC, Intel Xeon)."]}